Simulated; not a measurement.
{"formula": "NbVMo4", "space_group": "P4/mmm", "property": "relaxed structure and formation energy", "method": {"name": "r²SCAN", "program": "dft", "known_error": "On alloys and other crystals with few anions or none in our tests, it missed measured formation enthalpies by 0.05 eV per atom and volumes by 1.5% on average. Its competing phases and elements may have used any of our builds. Put on one zero, their energies agreed within 0.13 meV per atom in nine of ten, but about one magnetic run in fifty ended in another state."}, "notes": ["A learned potential took the relaxation's first steps, and DFT finished it. No distortion of lower symmetry was looked for, except any that an order of spins or orbitals brings, so the crystal may be unstable against one.", "The hull is built from a list of measured and predicted phases of these elements, in the same method. Most of those were relaxed by a learned potential and then loosely by DFT, which in a few left the potential's cell as it was.", "In our tests the cohesive energies of 22 transition metals missed by 0.4 eV per atom on average, and a compound carries its elements' errors in proportion.", "The states at the Fermi level are averaged over about 0.1 eV.", "A label such as Mo1 counts that element's sites, in the structure's order.", "The formation energy is relative to bcc Nb, bcc V and bcc Mo.", "Our list of phases has no other structure of this formula, so none was compared."], "structure": {"cell": {"a": 3.144, "c": 9.446}, "sites": [["Nb", "1a", 0, 0, 0], ["V", "1d", 0.5, 0.5, 0.5], ["Mo", "2g", 0, 0, 0.3384], ["Mo", "2h", 0.5, 0.5, 0.1752]], "relaxed_in": "r²SCAN", "before_relaxation": {"source": "a calculated one from the Alexandria database", "space_group": "P4/mmm", "cell": {"a": 3.157, "c": 9.519}, "sites": [["Nb", "1a", 0, 0, 0], ["V", "1d", 0.5, 0.5, 0.5], ["Mo", "2g", 0, 0, 0.3386], ["Mo", "2h", 0.5, 0.5, 0.1756]]}}, "values": {"formation_energy_eV_per_atom": -0.112, "energy_above_hull_meV_per_atom": 10, "cohesive_energy_eV_per_atom": 5.72, "band_gap_eV": 0.0, "states_at_fermi_level_per_eV_per_atom": 0.46, "unenhanced_sommerfeld_coefficient_mJ_per_K2_per_mol_of_atoms": 1.09, "density_g_per_cm3": 9.38, "volume_Å3_per_atom": 15.57, "magnetic_order": "none", "dimensions_of_bonding": 3, "is_polar": false, "nearest_neighbours_Å": {"V–Mo": 2.7, "Mo–Mo": 2.71, "Nb–Mo": 2.77}, "neighbours": {"Nb": "10 Mo (8 at 2.77 and 2 at 3.20 Å) and 4 Nb at 3.14 Å", "V": "10 Mo (8 at 2.70 and 2 at 3.07 Å) and 4 V at 3.14 Å", "Mo1": "4 V at 2.70 Å, 9 Mo (4 at 2.71, 1 at 3.05 and 4 at 3.14 Å) and 1 Nb at 3.20 Å", "Mo2": "9 Mo (4 at 2.71, 4 at 3.14 and 1 at 3.31 Å), 4 Nb at 2.77 Å and 1 V at 3.07 Å"}, "lowest_mixture_of_other_formulas": [{"formula": "NbMo2", "space_group": "I4/mmm", "share_of_atoms": 0.5, "formation_energy_eV_per_atom": -0.114, "structure_is_from": "OQMD"}, {"formula": "VMo2", "space_group": "I4/mmm", "share_of_atoms": 0.5, "formation_energy_eV_per_atom": -0.131, "structure_is_from": "Alexandria"}], "energy_above_that_mixture_meV_per_atom": 10}, "notes_on_the_results": {"notes": ["The relaxed crystal is itself among the listed phases, one from Alexandria.", "No lower state came from starting with parallel or opposed spins."]}, "run_times": {"relaxation_and_ground_state": ["The learned potential PET-OMat, first guess at the structure, which DFT may not use (6 atoms): 10 s on 4 vCPUs (AMD EPYC).", "r²SCAN single point, 12 runs: from 6 s (6 atoms, 324 k-points, light settings) to 24 s (12 atoms, 200 k-points, spin-polarised, light settings) on 4 vCPUs (AMD EPYC), summing to 2.3 min.", "r²SCAN relaxation (6 atoms, 392 k-points, 6 steps): 12 s on 4 vCPUs (AMD EPYC).", "r²SCAN relaxation (6 atoms, 968 k-points, 4 steps): 6 s on 16 vCPUs (AMD EPYC).", "r²SCAN single point with band energies (6 atoms, 486 k-points, bands at 234 k-points): 24 s on 4 vCPUs (Intel Xeon).", "Together these used 14 vCPU-minutes."]}}